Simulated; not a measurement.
{"formula": "ScMgB4", "space_group": "P6/mmm", "property": "relaxed structure and formation energy", "method": {"name": "r²SCAN", "program": "dft", "known_error": "On alloys and other crystals with few anions or none in our tests, it missed measured formation enthalpies by 0.05 eV per atom and volumes by 1.5% on average. Its competing phases and elements may have used one too. Put on one zero, their energies agreed within 0.13 meV per atom in nine of ten, but about one magnetic run in fifty ended in another state."}, "notes": ["A learned potential took the relaxation's first steps, and DFT finished it. No distortion of lower symmetry was looked for, except any that an order of spins or orbitals brings, so the crystal may be unstable against one.", "The hull is built from a list of measured and predicted phases of these elements, in the same method. Most of those were relaxed by a learned potential and then loosely by DFT, which in a few left the potential's cell as it was.", "In our tests the cohesive energies of 22 transition metals missed by 0.4 eV per atom on average, and a compound carries its elements' errors in proportion.", "The states at the Fermi level are averaged over about 0.1 eV.", "The formation energy is relative to hcp Sc (ferromagnetic in r²SCAN, unlike the real metal; the moments lower it by about 40 meV per atom), hcp Mg and α-rhombohedral B."], "values": {"formation_energy_eV_per_atom": -0.538, "energy_above_hull_meV_per_atom": 6, "cohesive_energy_eV_per_atom": 5.62, "band_gap_eV": 0.0, "states_at_fermi_level_per_eV_per_atom": 0.15, "unenhanced_sommerfeld_coefficient_mJ_per_K2_per_mol_of_atoms": 0.36, "density_g_per_cm3": 3.17, "volume_Å3_per_atom": 9.83, "magnetic_order": "none", "dimensions_of_bonding": 3, "is_polar": false, "nearest_neighbours_Å": {"B–B": 1.8, "Sc–B": 2.5, "Mg–B": 2.53}, "neighbours": {"Sc": "12 B at 2.50 Å and 6 Sc at 3.11 Å", "Mg": "12 B at 2.53 Å and 6 Mg at 3.11 Å", "B": "3 B at 1.80 Å, 3 Sc at 2.50 Å and 3 Mg at 2.53 Å"}, "shortest_distances_of_other_pairs_Å": {"Sc–Mg": 3.51}, "lowest_mixture_of_other_formulas": [{"formula": "Sc2MgB6", "space_group": "P6/mmm", "share_of_atoms": 0.75, "formation_energy_eV_per_atom": -0.666, "structure_is_from": "Alexandria"}, {"formula": "MgB2", "space_group": "P6/mmm", "share_of_atoms": 0.25, "formation_energy_eV_per_atom": -0.182, "structure_is_from": "the Materials Project"}], "energy_above_that_mixture_meV_per_atom": 6}, "structure": {"cell": {"a": 3.113, "c": 7.024}, "sites": [["Sc", "1a", 0, 0, 0], ["Mg", "1b", 0, 0, 0.5], ["B", "4h", "1/3", "2/3", 0.2473]], "relaxed_in": "r²SCAN", "before_relaxation": {"source": "a calculated one, made by putting other elements into a structure from the Materials Project or the Crystallography Open Database and relaxing it with the learned potential PET-OMat", "space_group": "P6/mmm", "cell": {"a": 3.124, "c": 7.01}, "sites": [["Sc", "1a", 0, 0, 0], ["Mg", "1b", 0, 0, 0.5], ["B", "4h", "1/3", "2/3", 0.2458]]}}, "notes_on_the_results": {"notes": ["Another structure of this formula, one from OQMD in space group Immm, lies 1 meV per atom below the crystal, which counts as a tie, and has nearly the same volume.", "No moments survive from a start with parallel spins."]}, "run_times": {"relaxation_and_ground_state": ["The learned potential PET-MAD, first guess at the structure, which DFT may not use (6 atoms): 12 s on 4 vCPUs (Intel Xeon).", "r²SCAN single point, 4 runs (6 atoms): from 4 s (256 k-points, spin-polarised) to 9 s (1,792 k-points) on 4 vCPUs (AMD EPYC), summing to 24 s.", "r²SCAN relaxation, 2 runs (6 atoms): 8 s (1,792 k-points, 4 steps) and 9 s (864 k-points, 6 steps) on 4 vCPUs (AMD EPYC).", "r²SCAN single point with band energies (6 atoms, 1,014 k-points, bands at 300 k-points): 8 s on 4 vCPUs (AMD EPYC).", "Together these used 4.1 vCPU-minutes."]}}